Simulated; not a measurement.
{"formula": "Y2Ni2Ir2P3", "space_group": "I-4m2", "property": "relaxed structure and formation energy", "method": {"name": "r²SCAN", "program": "our DFT code", "known_error": "On compounds other than oxides and halides in our tests, it missed measured formation enthalpies by 0.06 eV per atom and volumes by 1.6% on average. Its competing phases and elements may have used any of our builds. Put on one zero, their energies agreed within 0.13 meV per atom in nine of ten, but about one magnetic run in fifty ended in another state."}, "notes": ["A learned potential took the relaxation's first steps, and DFT finished it. No distortion of lower symmetry was looked for, except any that an order of spins or orbitals brings, so the crystal may be unstable against one.", "The values with spin–orbit coupling rest on a further run, with no atom moved. All the others leave it out. In our tests on six compounds, our DFT code and VASP differed by 0.01 eV per atom on average in the coupling's effect on the formation energy.", "The hull is built from a list of measured and predicted phases of these elements, in the same method. Most of those were relaxed by a learned potential and then loosely by DFT, which in a few left the potential's cell as it was.", "In our tests the cohesive energies of 22 transition metals missed by 0.4 eV per atom on average, and a compound carries its elements' errors in proportion.", "The states at the Fermi level are averaged over about 0.1 eV.", "A label such as P1 counts that element's sites, in the structure's order.", "Our list of phases has no other structure of this formula, so none was compared."], "values": {"formation_energy_eV_per_atom": -1.134, "energy_above_hull_meV_per_atom": 0, "cohesive_energy_eV_per_atom": 5.8, "band_gap_eV": 0.0, "states_at_fermi_level_per_eV_per_atom": 0.41, "unenhanced_sommerfeld_coefficient_mJ_per_K2_per_mol_of_atoms": 0.97, "density_g_per_cm3": 9.04, "volume_Å3_per_atom": 15.76, "magnetic_order": "none", "formation_energy_with_spin_orbit_eV_per_atom": -1.121, "band_gap_with_spin_orbit_eV": 0.0, "states_at_fermi_level_with_spin_orbit_per_eV_per_atom": 0.4, "dimensions_of_bonding": 3, "is_polar": false, "nearest_neighbours_Å": {"Ni–P": 2.16, "Ir–P": 2.44, "Y–P": 2.94}, "neighbours": {"Y": "6 P at 2.94 Å, 5 Ni (4 at 3.06 and 1 at 3.11 Å) and 4 Ir (2 at 3.07 and 2 at 3.09 Å) [YP₆ trigonal prism]", "Ni": "3 P (1 at 2.16 and 2 at 2.19 Å) and 5 Y (4 at 3.06 and 1 at 3.11 Å) [NiP₃ trigonal plane]", "Ir": "4 P (2 at 2.44 and 2 at 2.46 Å), 4 Ir at 2.80 Å and 4 Y (2 at 3.07 and 2 at 3.09 Å)", "P1": "4 Ni at 2.19 Å and 4 Y at 2.94 Å [PNi₄Y₄ triangular dodecahedron]", "P2": "1 Ni at 2.16 Å, 4 Ir (2 at 2.44 and 2 at 2.46 Å) and 4 Y at 2.94 Å"}, "shortest_distances_of_other_pairs_Å": {"Ni–Ni": 3.36, "Y–Y": 3.96}, "lowest_mixture_of_other_formulas": [{"formula": "Y2Ir4P3", "space_group": "I-4m2", "share_of_atoms": 0.5, "formation_energy_eV_per_atom": -1.162, "structure_is_from": "our own calculations"}, {"formula": "Y6Ni20P13", "space_group": "P-6", "share_of_atoms": 0.309, "formation_energy_eV_per_atom": -0.968, "structure_is_from": "the Materials Project"}, {"formula": "YNiP", "space_group": "P6_3/mmc", "share_of_atoms": 0.191, "formation_energy_eV_per_atom": -1.334, "structure_is_from": "the Materials Project"}], "energy_above_that_mixture_meV_per_atom": 0}, "structure": {"cell": {"a": 3.956, "c": 18.133}, "sites": [["Y", "4e", 0, 0, 0.1302], ["Ni", "4e", 0, 0, 0.3015], ["Ir", "4f", 0, 0.5, 0.4993], ["P", "2c", 0, 0.5, 0.25], ["P", "4e", 0, 0, 0.4204]], "relaxed_in": "r²SCAN", "before_relaxation": {"source": "a calculated one, made by putting other elements into a structure from the Materials Project or the Crystallography Open Database and relaxing it with the learned potential PET-OMat", "space_group": "I-4m2", "cell": {"a": 3.981, "c": 18.165}, "sites": [["Y", "4e", 0, 0, 0.1314], ["Ni", "4e", 0, 0, 0.3012], ["Ir", "4f", 0, 0.5, 0.5006], ["P", "2c", 0, 0.5, 0.25], ["P", "4e", 0, 0, 0.4207]]}}, "notes_on_the_results": {"notes": ["Through its 6 P, Y shares faces with 2 Y, edges with 2 Y, 5 Ni and 4 Ir, and corners with 8 Y (Y–P–Y 123 to 144°), 2 Ni and 8 Ir. Through its 3 P, Ni shares edges with 5 Y, and corners with 2 Y, 6 Ni (Ni–P–Ni 101 to 129°) and 4 Ir. Through its 4 P, Ir shares edges with 4 Y and 6 Ir, and corners with 8 Y and 4 Ni.", "The formation energy is relative to hcp Y (ferromagnetic in r²SCAN, unlike the real metal; the moments lower that metal by about 40 meV per Y atom), ferromagnetic fcc Ni, fcc Ir and black P (measured enthalpies usually start from red P or else from white P, which lies higher).", "The relaxed crystal is itself among the listed phases, one from our own calculations.", "No lower state came from starting with parallel or opposed spins."]}, "run_times": {"relaxation_and_ground_state": ["Our DFT code, r²SCAN single point, 11 runs: from 10 s (9 atoms, 243 k-points, light settings) to 52 s (18 atoms, 128 k-points, spin-polarised, light settings) on 4 vCPUs (AMD EPYC), summing to 4.2 min.", "Our DFT code, r²SCAN single point, 2 runs (18 atoms, spin-polarised, light settings): 29 s (128 k-points) and 30 s (196 k-points) on 16 vCPUs (AMD EPYC).", "Our DFT code, r²SCAN relaxation (9 atoms, 256 k-points, 6 steps): 31 s on 4 vCPUs (AMD EPYC).", "Our DFT code, r²SCAN single point with band energies (9 atoms, 400 k-points, bands at 157 k-points): 14 s on 16 vCPUs (AMD EPYC).", "Our DFT code, r²SCAN single point with density of states (9 atoms, 144 k-points, 1,152-point k-mesh for the density of states): 20 s on 4 vCPUs (AMD EPYC).", "Our DFT code, r²SCAN+SOC single point with density of states (9 atoms, 144 k-points, 1,152-point k-mesh for the density of states): 46 s on 16 vCPUs (AMD EPYC).", "Together these used 52 vCPU-minutes."]}}